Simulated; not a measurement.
{"formula": "VNiGa", "space_group": "I4mm", "property": "optical response and colour of a metal", "method": {"name": "r²SCAN", "program": "dft", "known_error": "In our tests on 21 metals, its reflectance near 633 nm missed the measured one by 4 percentage points in the median, but by 19 to 28 in copper, TiN and AuAl₂, and in an earlier test by 38 in VN."}, "notes": ["The spectrum is that of independent particles, without local fields or spin–orbit coupling. The free electrons' damping isn't calculated, but taken as 0.1 eV. The transitions between bands are smeared by 0.1 eV, and their lifetimes, which would smooth peaks and dips, are left out.", "A reflectance is a flat surface's at normal incidence, and the colour is that of its mirror reflection in daylight. They and ε are means over polarisations. The film is free-standing and has that mean ε, and the sunlight is AM1.5G. The sphere is far smaller than the wavelength, and a value for a range is a mean over photon energy.", "These are the figures of the magnetic order that is given, and can change much with that order. The plasma energy and colour can be far off if the moments are false. Its magnetic order, with its orbitals, has less symmetry than the structure, and so adds to any difference between polarisations. Domains, or warmth, would average that part out.", "The lowest plasmon is taken as the first energy at which ε₁ rises through zero with an ε₂ under 2, or under 5 if that zero is sharp. The strongest peak of energy loss can lie far higher. Over 8 eV ε₁ often grazes zero, so the plasmon can be many eV wide, and another zero could have counted. Its energy hasn't been tested against measurement.", "The remaining notes are on the crystal's structure and ground state.", "r²SCAN can give a metal moments that are too large, or that the real one lacks, and can choose the wrong order."], "caution": "The crystal's structure or ground state is in some doubt; see the notes after the results.", "structure": {"cell": {"a": 2.693, "c": 10.42}, "sites": [["V", "2a", 0, 0, 0], ["Ni", "2a", 0, 0, 0.3356], ["Ga", "2a", 0, 0, 0.6824]], "relaxed_in": "r²SCAN", "starting_structure": "a calculated one from the Alexandria database"}, "values": {"unscreened_plasma_energy_of_free_electrons_eV": 3.43, "polarisation_of_plasmon_and_onset": "none, as they are those of the mean ε", "lowest_plasmon_eV": 17.17, "interband_onset_eV": null, "reflectance_percent": {"450 nm": 52, "550 nm": 54, "633 nm": 53, "650 nm": 54}, "permittivity_at_633_nm": {"ε1": 6.8, "ε2": 24}, "interband_ε2": {"0.5 eV": 42, "0.75 eV": 39, "1 eV": 31, "1.25 eV": 28, "1.5 eV": 24, "2 eV": 23, "3 eV": 18, "5 eV": 9.6}, "colour_CIELAB": {"L*": 78, "a*": -1, "b*": 1, "C*": 2}, "sunlight_absorbed_by_an_opaque_piece_percent": 45, "daylight_through_a_10_nm_film_percent": 19, "width_of_hyperbolic_range_eV": null, "absorption_of_a_small_sphere_in_water_um2_per_um3": {"400 to 700 nm": 11, "700 to 1350 nm": 4.6}, "mean_interband_ε2_from_800_to_2500_nm": 32}, "ground_state": {"method": "r²SCAN", "program": "dft", "energy_above_hull_meV_per_atom": 59, "magnetic_order": "antiferromagnetic"}, "notes_on_the_results": {"notes": ["The free electrons' plasma energy is 3.43 eV (3.5 across c and 3.4 along c). The mean ε₁ first rises through zero at 0.60 eV, but with an ε₂ of 43 that is too damped to count as a plasmon. The lowest zero that is sharp, or has little loss, is the plasmon at 17.17 eV.", "The mean ε₂ of the transitions between bands is already over 1 at 0.3 eV, the lowest energy that is looked at, so no onset is given. A clear window, in which it stays under 1 just above the plasmon, is looked for only where the plasmon lies under 5 eV.", "The absorption of a small sphere of it in water has no strong, clear peak between 0.5 and 5 eV, but rises to 55 μm² per μm³ by 5 eV. The sphere's plasmon needs ε₁ near −3.5 and a small ε₂.", "From 3.52 eV to 4.02 eV, ε₁ is negative for one polarisation and positive for another, and that is the widest of several such stretches. But to count as hyperbolic it has to be larger in size than ε₂ in both, and no such range is 0.05 eV wide. Within that stretch it comes nearest at 3.96 eV, where ε is 0.59 + 17i across c and −0.94 + 15i along c.", "The order of its spins splits polarisations that the structure makes alike, so its contrast between polarisations and any hyperbolic range may owe something to that order, and aren't given as values.", "The remaining notes are on the crystal's structure and ground state.", "The crystal lies 59 meV per atom above another structure of this formula, one from Alexandria in space group P6_3/mmc.", "In its magnetic order, a distortion strains the crystal by up to 0.6%, which is averaged out in the structure that is given."]}, "run_times": {"this_property": ["r²SCAN single point with independent-particle optics (6 atoms, 1,200 k-points, 45 empty bands, k·p interpolation between the k-points, spin-polarised): 32 min on 4 vCPUs (AMD EPYC)."]}}